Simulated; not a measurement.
{"formula": "Mg2Si5N8", "space_group": "Cc", "property": "surface energy and band edges", "of": {"face": "(0 0 1)", "terminations": ["Si, with Mg at 0.15 Å beneath it as cut", "Si, with N at 0.29 Å beneath it as cut"]}, "method": {"name": "r²SCAN on a slab, with HSE06 for the band edges that are marked so", "program": "dft", "known_error": "In our tests on ten faces, ionisation energies were on average 0.4 eV off in HSE06 and 0.8 in r²SCAN, and up to 1.1 and 1.7 too low (MgO), and seven faces' affinities 0.3 and 0.4 eV off on average, and up to 0.9 and 1.2; the surface energy is untested."}, "notes": ["The band edges given are the crystal's own.", "Broken Si–N bonds may be left dangling, and a face that rebonds can have a far lower energy and other band edges.", "The surface stress is rough: in our test on one face of a metal, it went from 0.8 to 1.9 N/m with the mesh and the thickness.", "The cut breaks 10.6 Mg–N (2.11 to 2.33 Å) and 7.9 Si–N (1.71 to 1.74 Å) bonds per nm², for the two new faces together.", "The slab's two sides differ, so its energy and stress are their means, and any pair of numbers is in the order of the terminations.", "The slab is bare and stoichiometric. A learned potential (PET-OMat) chose its cut and starting positions, from which r²SCAN relaxed it, with its middle held. A reconstruction may have been missed.", "The remaining notes are on the crystal's structure and ground state.", "The gap in r²SCAN is typically 20 to 30% too narrow, by our tests."], "caution": "Some of these results are doubtful; see the notes after them.", "values": {"mean_surface_energy_J_per_m2": 2.5, "ionisation_energy_eV": [5.76, 5.9], "electron_affinity_eV": [1.91, 2.05], "ionisation_energy_hse06_eV": [6.2, 6.36], "electron_affinity_hse06_eV": [1.51, 1.67], "work_function_eV": [5.27, 5.41], "mean_tensile_surface_stress_averaged_over_directions_N_per_m": 1.4, "outer_atoms_move_out_from_slab_middle_A": [{"Si": -0.27}, {"Si": -0.36}]}, "structure": {"cell": {"a": 14.104, "b": 5.356, "c": 9.542, "beta": 110.98}, "sites": [["Mg", "4a", 0, 0.2368, 0], ["Mg", "4a", 0.0514, 0.2595, 0.6291], ["Si", "4a", 0.0288, 0.2249, 0.3183], ["Si", "4a", 0.2192, 0.0047, 0.0171], ["Si", "4a", 0.2253, 0.3119, 0.271], ["Si", "4a", 0.3319, 0.1856, 0.823], ["Si", "4a", 0.3348, 0.4938, 0.5812], ["N", "4a", 0.0937, 0.0455, 0.4749], ["N", "4a", 0.1007, 0.3964, 0.2335], ["N", "4a", 0.2461, 0.0152, 0.3549], ["N", "4a", 0.2585, 0.2783, 0.1142], ["N", "4a", 0.2898, 0.2257, 0.6319], ["N", "4a", 0.3165, 0.4858, 0.891], ["N", "4a", 0.4561, 0.0886, 0.8958], ["N", "4a", 0.4628, 0.4819, 0.6742]], "relaxed_in": "r²SCAN", "starting_structure": "a calculated one from the Open Quantum Materials Database", "slab": {"atoms": 90, "thickness_A": 26.7, "surface_cell": {"a": 5.36, "b": 7.54, "gamma": 110.8}}}, "ground_state": {"method": "r²SCAN", "program": "dft", "energy_above_hull_meV_per_atom": 56, "magnetic_order": "none"}, "notes_on_the_results": {"notes": ["The slab has no gap, because its faces have states of their own or charge passes between them. Moments or a larger reconstruction could open a gap and lower the energy.", "HSE06 was run on a mesh that is coarse for a slab with no gap, so its band edges are less sure."]}, "run_times": {"this_property": ["The learned potential PET-OMat, first guess at the structure, which DFT may not use (30 atoms): 23 s on 4 vCPUs (AMD EPYC).", "The learned potential PET-OMat, screening and relaxations of candidate slabs, 5 runs: from 4.1 min (at most 128 atoms, 1 face) to 10 min (at most 128 atoms, 12 faces) on 16 vCPUs, summing to 30 min.", "r²SCAN single point, 15 runs: from 11 s (30 atoms, 54 k-points) to 9.3 min (150 atoms, 48 k-points, cell with vacuum) on 16 vCPUs (AMD EPYC), summing to 38 min.", "r²SCAN single point, 2 runs (30 atoms): 24 s (36 k-points) and 29 s (48 k-points) on 4 vCPUs (AMD EPYC).", "r²SCAN single point, 2 runs: 20 s (30 atoms, 45 k-points) and 1.9 min (90 atoms, 9 k-points, cell with vacuum) on 4 vCPUs (Intel Xeon 6975P-C).", "r²SCAN single point, 2 runs (30 atoms): 2.4 min (704 k-points) and 2.8 min (720 k-points) on 16 vCPUs.", "r²SCAN relaxation in a fixed cell (90 atoms, 6 k-points, cell with vacuum, 6 steps): 53 s on 16 vCPUs (AMD EPYC).", "r²SCAN relaxation in a fixed cell, 4 runs (cell with vacuum): from 28 s (60 atoms, 9 k-points, 6 steps) to 2.4 min (90 atoms, 35 k-points, 6 steps) on 16 vCPUs (AMD EPYC), summing to 5.4 min.", "r²SCAN single point with band energies (150 atoms, 9 k-points, bands at 17 k-points, cell with vacuum): 2.7 min on 16 vCPUs (AMD EPYC).", "r²SCAN single point with band energies, 2 runs (30 atoms, bands at 1 k-point): 15 s (20 k-points) and 18 s (30 k-points) on 4 vCPUs (AMD EPYC).", "HSE06 single point with band energies (30 atoms, 20 k-points, bands at 3 k-points): 30 s on 16 vCPUs (AMD EPYC).", "HSE06 single point (60 atoms, 12 k-points, cell with vacuum): 1.8 min on 16 vCPUs (AMD EPYC).", "Together these used 23 vCPU-hours.", "These runs were for 5 cuts of its faces together."]}}